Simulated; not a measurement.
{"formula": "Cu3V4O12", "space_group": "Cm", "property": "magnetic ground state among collinear orders", "method": {"name": "r²SCAN+U (U = 1 eV on V)", "program": "dft", "known_error": "On oxides and halides with a U in our tests, it told rightly whether a magnet has a net moment or is an antiferromagnet in 158 of 184, missed measured ordered moments by 0.3 μB on average, and gave an order to 10 of 11 that really have none. Its competing phases and elements may have used any of our builds. Put on one zero, their energies agreed within 0.13 meV per atom in nine of ten, but about one magnetic run in fifty ended in another state."}, "notes": ["The moments are spins alone, and a site's is that within a sphere whose radius is about 0.4 of its atom's shortest bond.", "A label such as Cu2 counts that element's sites, in the structure's order.", "r²SCAN binds monovalent Cu in oxides too weakly against divalent Cu and the metal, by about 0.1 eV for each Cu atom in our test against measurement. So it makes Cu₂O unstable against CuO and Cu, though the real one is stable."], "caution": "Some of these results are doubtful; see the notes after them.", "structure": {"cell": {"a": 10.259, "b": 7.142, "c": 7.27, "beta": 134.84}, "sites": [["Cu", "2a", 0, 0, 0], ["Cu", "2a", 0.0019, 0, 0.4879], ["Cu", "2a", 0.4872, 0, 0.9835], ["V", "4b", 0.228, 0.2514, 0.9643], ["V", "4b", 0.2381, 0.2598, 0.4654], ["O", "2a", 0.1954, 0, 0.386], ["O", "2a", 0.1961, 0, 0.0091], ["O", "2a", 0.8081, 0, 0.6206], ["O", "2a", 0.8087, 0, 0.9977], ["O", "4b", 0.0056, 0.313, 0.8091], ["O", "4b", 0.007, 0.3136, 0.1994], ["O", "4b", 0.1898, 0.1947, 0.6946], ["O", "4b", 0.3142, 0.3056, 0.3166]], "relaxed_in": "r²SCAN+U (U = 1 eV on V)", "starting_structure": "a calculated one from the Materials Project"}, "values": {"magnetic_order": "ferromagnetic", "kind_of_order_is_decided_in_this_method": true, "net_moment_μB_per_formula_unit": 1.0, "magnetisation_T": 0.062, "site_moments_μB": {"Cu2": 0.39, "Cu3": 0.38, "Cu1": 0.51, "V1": -0.2, "V2": -0.22, "O2": 0.07, "O4": 0.08, "O1": 0.08, "O3": 0.08, "O8": 0.06, "O7": 0.07, "O6": 0.07, "O5": 0.06}, "spin_polarisation_at_fermi_level_percent": -100, "whole_band_gap_of_the_insulating_spin_eV": 0.96, "list_of_orders": [{"order": "parallel spins", "energy_meV_per_magnetic_atom": 0}, {"order": "spins opposed in all of the Cu3–V2 pairs at 3.02 Å, none of the Cu1–V2 pairs at 3.03 Å and none of the Cu2–V2 pairs at 3.15 Å (0.3 μB on only half of the V)", "energy_meV_per_magnetic_atom": 13.7}, {"order": "spins opposed in all of the Cu3–V2 pairs at 3.02 Å, none of the Cu1–V2 pairs at 3.03 Å and all of the Cu2–V2 pairs at 3.15 Å (0.2 μB on only half of the V)", "energy_meV_per_magnetic_atom": 14.8}]}, "ground_state": {"method": "r²SCAN+U", "program": "dft", "energy_above_hull_meV_per_atom": 51}, "notes_on_the_results": {"notes": ["By their coarse meshes of k-points, the list's energies can be several meV off.", "The polarisation is averaged over about 0.1 eV, and is negative since it favours the minority spin.", "The crystal's relaxation began in space group Im-3 with 19 atoms in the primitive cell, and didn't keep that symmetry.", "The pairs that O bridges at over 140° are V–O–V at 3.59 Å (143°) and 3.71 Å (148 to 155°), all parallel.", "This is the lowest state found from 39 collinear starts. The list's distances and energies, per Cu, are from rougher runs with fewer k-points, on the structure relaxed from parallel spins. With the two compared states relaxed and with the full k-points, the best other state (spins opposed in all of the Cu3–V2 pairs at 3.02 Å, none of Cu1–V2 at 3.03 Å, none of Cu2–V1 at 3.04 Å, none of Cu2–V2 at 3.15 Å, half of V1–V2 at 3.57 Å and half at 3.71 Å) lies 4.2 meV per Cu higher. The list leaves out further states, from +16.9 up.", "The electrons with a U may settle in several states, and this is the lowest that a search found in this cell.", "It is a half-metal, with its gap in the majority spin.", "The crystal comes out as a metal with its U, which suits insulators: a U favours moments, and an order of charges or orbitals that would open a gap can be missed."]}}